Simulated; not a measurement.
{"formula": "Y8PdAg2", "space_group": "C2/m", "property": "magnetic ground state among collinear orders", "method": {"name": "r²SCAN", "program": "dft", "known_error": "On metals with no moment on V to Ni or in an f shell in our tests, it told rightly whether a magnet has a net moment or is an antiferromagnet in 4 of 7, gave moments to 7 of 18 that have no magnetic order, and made weak magnets' moments several times too large. Its competing phases and elements may have used any of our builds. Put on one zero, their energies agreed within 0.13 meV per atom in nine of ten, but about one magnetic run in fifty ended in another state."}, "notes": ["The moments are spins alone, and a site's is that within a sphere whose radius is about 0.4 of its atom's shortest bond.", "A label such as Y1 counts that element's sites, in the structure's order.", "The polarisation is averaged over about 0.1 eV."], "caution": "Some of these results are doubtful; see the notes after them.", "values": {"magnetic_order": "ferromagnetic", "kind_of_order_is_decided_in_this_method": true, "net_moment_μB_per_formula_unit": 1.23, "magnetisation_T": 0.047, "site_moments_μB": {"Y1": 0.14, "Y3": 0.04, "Y4": 0.06, "Pd": 0.07}, "spin_polarisation_at_fermi_level_percent": 0, "list_of_orders": [{"order": "parallel spins", "energy_meV_per_magnetic_atom": 0}, {"order": "no moments", "energy_meV_per_magnetic_atom": 10.4}]}, "structure": {"cell": {"a": 17.704, "b": 5.237, "c": 6.856, "beta": 107}, "sites": [["Y", "4i", 0.0898, 0, 0.44], ["Y", "4i", 0.1632, 0, 0.9736], ["Y", "4i", 0.2992, 0, 0.6815], ["Y", "4i", 0.4704, 0, 0.2136], ["Pd", "2a", 0, 0, 0], ["Ag", "4i", 0.3159, 0, 0.2769]], "relaxed_in": "r²SCAN", "starting_structure": "a calculated one from the Alexandria database"}, "ground_state": {"method": "r²SCAN", "program": "dft", "energy_above_hull_meV_per_atom": 51}, "notes_on_the_results": {"notes": ["By their coarse meshes of k-points, the list's energies can be several meV off.", "DFT often gives a metal weak moments that the real one lacks, so this one's may not be real.", "This is the lowest state found from ten collinear starts. The list's distances and energies, per magnetic atom, are from rougher runs with fewer k-points, on the structure relaxed from parallel spins. With the full k-points, and relaxed only where that promised a gain, the best other state lies 11.2 meV per magnetic atom higher. Most of the moment lies outside the spheres of the atoms that count as magnetic, so these energies aren't couplings between those atoms' spins. The atoms that count as magnetic here are 1/4 of the Y."]}}